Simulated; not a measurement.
{"series": "Responses to fields and strains: HfO2 with n Zr on cation sites, in a cell of 32 formula units, stress-free", "what_changes": "the number n", "about": "These values are gathered from the members' own records, and the series may have further members that aren't given here. A pair of members is compared in the methods that have both. The methods disagree on it if two put it in opposite orders, each by more than any stated margin, and it's otherwise too close to tell if one is within that margin. Signs are counted likewise. A percentage is null where the mean size is within the margin. Agreement between methods doesn't show that they're right.", "quantities": [{"quantity": "the polar phase's mean static permittivity", "methods_and_checks": ["DFT, for one domain at 0 K, from structures that the learned potential PET-MAD proposed. Each functional has its own relaxations. Against measurements, the static permittivity of stress-free cells in r²SCAN+rVV10 had errors of −31 to +145% (8 values) in HfO2 and its alloys and −11 to +27% (6 values) in ZrO2 and its alloys."], "members": [{"member": "n = 0 (Hf32O64)", "r²SCAN+rVV10": 20.9, "r²SCAN": 21.6, "PBEsol": 22.3, "LDA": 21.1, "HSE06": 20.8}, {"member": "n = 8 (Hf24Zr8O64)", "r²SCAN+rVV10": 21.9, "r²SCAN": 22.6, "PBEsol": 23.2, "LDA": 21.9, "HSE06": 21.7}, {"member": "n = 16 (Hf16Zr16O64)", "r²SCAN+rVV10": 22.9, "r²SCAN": 23.6, "PBEsol": 24.2, "LDA": 22.7, "HSE06": 22.7}, {"member": "n = 24 (Zr24Hf8O64)", "r²SCAN+rVV10": 23.9, "r²SCAN": 24.7, "PBEsol": 25.3, "LDA": 23.6, "HSE06": 23.7}], "agreement": {"margin": 0.2, "all methods": {"on_each_member's_sign": {"agree": 4, "disagree": 0}, "on_each_pair's_order": {"agree": 6, "disagree": 0}}, "r²SCAN against r²SCAN+rVV10": {"on_each_member's_sign": {"agree": 4, "disagree": 0}, "on_each_pair's_order": {"agree": 6, "disagree": 0}, "mean_difference": 0.725, "mean_absolute_difference_as_percent_of_the_mean_size": 3.2, "mean_absolute_difference_in_changes_between_members_as_percent_of_their_mean_size": 3.0}, "PBEsol against r²SCAN+rVV10": {"on_each_member's_sign": {"agree": 4, "disagree": 0}, "on_each_pair's_order": {"agree": 6, "disagree": 0}, "mean_difference": 1.35, "mean_absolute_difference_as_percent_of_the_mean_size": 6.0, "mean_absolute_difference_in_changes_between_members_as_percent_of_their_mean_size": 4.0}, "LDA against r²SCAN+rVV10": {"on_each_member's_sign": {"agree": 4, "disagree": 0}, "on_each_pair's_order": {"agree": 6, "disagree": 0}, "mean_difference": -0.075, "mean_absolute_difference_as_percent_of_the_mean_size": 0.8, "mean_absolute_difference_in_changes_between_members_as_percent_of_their_mean_size": 17.0}, "HSE06 against r²SCAN+rVV10": {"on_each_member's_sign": {"agree": 4, "disagree": 0}, "on_each_pair's_order": {"agree": 6, "disagree": 0}, "mean_difference": -0.175, "mean_absolute_difference_as_percent_of_the_mean_size": 0.8, "mean_absolute_difference_in_changes_between_members_as_percent_of_their_mean_size": 3.0}}}, {"quantity": "the polar phase's e33, in C/m²", "methods_and_checks": ["DFT, for one domain at 0 K, from structures that the learned potential PET-MAD proposed. Each functional has its own relaxations. Signs are for an axis along the polarisation, as counted from the fluorite structure. This quantity wasn't checked against measurements in HfO2 or ZrO2."], "members": [{"member": "n = 0 (Hf32O64)", "r²SCAN+rVV10": -1.4, "r²SCAN": -1.27, "PBEsol": -1.34, "LDA": -1.47, "HSE06": -1.3}, {"member": "n = 8 (Hf24Zr8O64)", "r²SCAN+rVV10": -1.46, "r²SCAN": -1.32, "PBEsol": -1.39, "LDA": -1.54, "HSE06": -1.32}, {"member": "n = 16 (Hf16Zr16O64)", "r²SCAN+rVV10": -1.52, "r²SCAN": -1.37, "PBEsol": -1.44, "LDA": -1.61, "HSE06": -1.35}, {"member": "n = 24 (Zr24Hf8O64)", "r²SCAN+rVV10": -1.59, "r²SCAN": -1.43, "PBEsol": -1.5, "LDA": -1.69, "HSE06": -1.38}], "agreement": {"margin": 0.015, "all methods": {"on_each_member's_sign": {"agree": 4, "disagree": 0}, "on_each_pair's_order": {"agree": 6, "disagree": 0}}, "r²SCAN against r²SCAN+rVV10": {"on_each_member's_sign": {"agree": 4, "disagree": 0}, "on_each_pair's_order": {"agree": 6, "disagree": 0}, "mean_difference": 0.145, "mean_absolute_difference_as_percent_of_the_mean_size": 9.7, "mean_absolute_difference_in_changes_between_members_as_percent_of_their_mean_size": 15.9}, "PBEsol against r²SCAN+rVV10": {"on_each_member's_sign": {"agree": 4, "disagree": 0}, "on_each_pair's_order": {"agree": 6, "disagree": 0}, "mean_difference": 0.075, "mean_absolute_difference_as_percent_of_the_mean_size": 5.0, "mean_absolute_difference_in_changes_between_members_as_percent_of_their_mean_size": 15.9}, "LDA against r²SCAN+rVV10": {"on_each_member's_sign": {"agree": 4, "disagree": 0}, "on_each_pair's_order": {"agree": 6, "disagree": 0}, "mean_difference": -0.085, "mean_absolute_difference_as_percent_of_the_mean_size": 5.7, "mean_absolute_difference_in_changes_between_members_as_percent_of_their_mean_size": 15.9}, "HSE06 against r²SCAN+rVV10": {"on_each_member's_sign": {"agree": 4, "disagree": 0}, "on_each_pair's_order": {"agree": 6, "disagree": 0}, "mean_difference": 0.155, "mean_absolute_difference_as_percent_of_the_mean_size": 10.4, "mean_absolute_difference_in_changes_between_members_as_percent_of_their_mean_size": 57.1}}}, {"quantity": "the polar phase's d33 with its plane clamped, in pm/V", "methods_and_checks": ["DFT, for one domain at 0 K, from structures that the learned potential PET-MAD proposed. Each functional has its own relaxations. Signs are for an axis along the polarisation, as counted from the fluorite structure. This quantity wasn't checked against measurements in HfO2 or ZrO2."], "members": [{"member": "n = 0 (Hf32O64)", "r²SCAN+rVV10": -3.42, "r²SCAN": -3.1, "PBEsol": -3.42, "LDA": -3.64, "HSE06": -3.11}, {"member": "n = 8 (Hf24Zr8O64)", "r²SCAN+rVV10": -3.65, "r²SCAN": -3.28, "PBEsol": -3.62, "LDA": -3.89, "HSE06": -3.21}, {"member": "n = 16 (Hf16Zr16O64)", "r²SCAN+rVV10": -3.89, "r²SCAN": -3.48, "PBEsol": -3.82, "LDA": -4.16, "HSE06": -3.32}, {"member": "n = 24 (Zr24Hf8O64)", "r²SCAN+rVV10": -4.15, "r²SCAN": -3.68, "PBEsol": -4.05, "LDA": -4.45, "HSE06": -3.43}], "agreement": {"margin": 0.05, "all methods": {"on_each_member's_sign": {"agree": 4, "disagree": 0}, "on_each_pair's_order": {"agree": 6, "disagree": 0}}, "r²SCAN against r²SCAN+rVV10": {"on_each_member's_sign": {"agree": 4, "disagree": 0}, "on_each_pair's_order": {"agree": 6, "disagree": 0}, "mean_difference": 0.393, "mean_absolute_difference_as_percent_of_the_mean_size": 10.4, "mean_absolute_difference_in_changes_between_members_as_percent_of_their_mean_size": 20.2}, "PBEsol against r²SCAN+rVV10": {"on_each_member's_sign": {"agree": 4, "disagree": 0}, "on_each_pair's_order": {"agree": 6, "disagree": 0}, "mean_difference": 0.05, "mean_absolute_difference_as_percent_of_the_mean_size": 1.3, "mean_absolute_difference_in_changes_between_members_as_percent_of_their_mean_size": 14.0}, "LDA against r²SCAN+rVV10": {"on_each_member's_sign": {"agree": 4, "disagree": 0}, "on_each_pair's_order": {"agree": 6, "disagree": 0}, "mean_difference": -0.258, "mean_absolute_difference_as_percent_of_the_mean_size": 6.8, "mean_absolute_difference_in_changes_between_members_as_percent_of_their_mean_size": 11.1}, "HSE06 against r²SCAN+rVV10": {"on_each_member's_sign": {"agree": 4, "disagree": 0}, "on_each_pair's_order": {"agree": 6, "disagree": 0}, "mean_difference": 0.51, "mean_absolute_difference_as_percent_of_the_mean_size": 13.5, "mean_absolute_difference_in_changes_between_members_as_percent_of_their_mean_size": 56.0}}}, {"quantity": "the tetragonal phase's mean static permittivity", "methods_and_checks": ["DFT, for one domain at 0 K, from structures that the learned potential PET-MAD proposed. Each functional has its own relaxations. Against measurements, the static permittivity of stress-free cells in r²SCAN+rVV10 had errors of −31 to +145% (8 values) in HfO2 and its alloys and −11 to +27% (6 values) in ZrO2 and its alloys."], "members": [{"member": "n = 0 (Hf32O64)", "r²SCAN+rVV10": 79.6, "r²SCAN": 122.1, "PBEsol": 85.4, "LDA": 56.2, "HSE06": 81.3}, {"member": "n = 8 (Hf24Zr8O64)", "r²SCAN+rVV10": 68.9, "r²SCAN": 96.0, "PBEsol": 72.9, "LDA": 50.6, "HSE06": 71.1}, {"member": "n = 16 (Hf16Zr16O64)", "r²SCAN+rVV10": 60.3, "r²SCAN": 78.0, "PBEsol": 63.5, "LDA": 46.2, "HSE06": 63.0}, {"member": "n = 24 (Zr24Hf8O64)", "r²SCAN+rVV10": 53.4, "r²SCAN": 65.1, "PBEsol": 56.5, "LDA": 42.8, "HSE06": 56.8}], "agreement": {"margin": 0.6, "all methods": {"on_each_member's_sign": {"agree": 4, "disagree": 0}, "on_each_pair's_order": {"agree": 6, "disagree": 0}}, "r²SCAN against r²SCAN+rVV10": {"on_each_member's_sign": {"agree": 4, "disagree": 0}, "on_each_pair's_order": {"agree": 6, "disagree": 0}, "mean_difference": 24.8, "mean_absolute_difference_as_percent_of_the_mean_size": 37.8, "mean_absolute_difference_in_changes_between_members_as_percent_of_their_mean_size": 116.7}, "PBEsol against r²SCAN+rVV10": {"on_each_member's_sign": {"agree": 4, "disagree": 0}, "on_each_pair's_order": {"agree": 6, "disagree": 0}, "mean_difference": 4.03, "mean_absolute_difference_as_percent_of_the_mean_size": 6.1, "mean_absolute_difference_in_changes_between_members_as_percent_of_their_mean_size": 10.2}, "LDA against r²SCAN+rVV10": {"on_each_member's_sign": {"agree": 4, "disagree": 0}, "on_each_pair's_order": {"agree": 6, "disagree": 0}, "mean_difference": -16.6, "mean_absolute_difference_as_percent_of_the_mean_size": 25.3, "mean_absolute_difference_in_changes_between_members_as_percent_of_their_mean_size": 48.9}, "HSE06 against r²SCAN+rVV10": {"on_each_member's_sign": {"agree": 4, "disagree": 0}, "on_each_pair's_order": {"agree": 6, "disagree": 0}, "mean_difference": 2.5, "mean_absolute_difference_as_percent_of_the_mean_size": 3.8, "mean_absolute_difference_in_changes_between_members_as_percent_of_their_mean_size": 6.4}}}, {"quantity": "the monoclinic phase's mean static permittivity", "methods_and_checks": ["DFT, for one domain at 0 K, from structures that the learned potential PET-MAD proposed. Each functional has its own relaxations. Against measurements, the static permittivity of stress-free cells in r²SCAN+rVV10 had errors of −31 to +145% (8 values) in HfO2 and its alloys and −11 to +27% (6 values) in ZrO2 and its alloys."], "members": [{"member": "n = 0 (Hf32O64)", "r²SCAN+rVV10": 17.3, "r²SCAN": 17.6, "PBEsol": 18.2, "LDA": 17.5, "HSE06": 17.0}, {"member": "n = 8 (Hf24Zr8O64)", "r²SCAN+rVV10": 17.9, "r²SCAN": 18.2, "PBEsol": 18.8, "LDA": 18.0, "HSE06": 17.5}, {"member": "n = 16 (Hf16Zr16O64)", "r²SCAN+rVV10": 18.5, "r²SCAN": 18.8, "PBEsol": 19.4, "LDA": 18.5, "HSE06": 18.1}, {"member": "n = 24 (Zr24Hf8O64)", "r²SCAN+rVV10": 19.1, "r²SCAN": 19.5, "PBEsol": 20.0, "LDA": 19.0, "HSE06": 18.6}], "agreement": {"margin": 0.2, "all methods": {"on_each_member's_sign": {"agree": 4, "disagree": 0}, "on_each_pair's_order": {"agree": 6, "disagree": 0}}, "r²SCAN against r²SCAN+rVV10": {"on_each_member's_sign": {"agree": 4, "disagree": 0}, "on_each_pair's_order": {"agree": 6, "disagree": 0}, "mean_difference": 0.325, "mean_absolute_difference_as_percent_of_the_mean_size": 1.8, "mean_absolute_difference_in_changes_between_members_as_percent_of_their_mean_size": 5.0}, "PBEsol against r²SCAN+rVV10": {"on_each_member's_sign": {"agree": 4, "disagree": 0}, "on_each_pair's_order": {"agree": 6, "disagree": 0}, "mean_difference": 0.9, "mean_absolute_difference_as_percent_of_the_mean_size": 4.9, "mean_absolute_difference_in_changes_between_members_as_percent_of_their_mean_size": 0.0}, "LDA against r²SCAN+rVV10": {"on_each_member's_sign": {"agree": 4, "disagree": 0}, "on_each_pair's_order": {"agree": 6, "disagree": 0}, "mean_difference": 0.05, "mean_absolute_difference_as_percent_of_the_mean_size": 0.5, "mean_absolute_difference_in_changes_between_members_as_percent_of_their_mean_size": 16.7}, "HSE06 against r²SCAN+rVV10": {"on_each_member's_sign": {"agree": 4, "disagree": 0}, "on_each_pair's_order": {"agree": 6, "disagree": 0}, "mean_difference": -0.4, "mean_absolute_difference_as_percent_of_the_mean_size": 2.2, "mean_absolute_difference_in_changes_between_members_as_percent_of_their_mean_size": 10.0}}}]}